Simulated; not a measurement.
{"formula": "KLiCuBr3", "space_group": "C2/m", "property": "band gap", "method": {"name": "HSE06, without phonons or spin–orbit coupling, but for the values that name the coupling", "program": "dft", "known_error": "In our tests on 80 compounds of Cu or Ag, HSE06 missed the measured gap by 0.35 eV on average, and was usually too narrow."}, "notes": ["Coordinates of k are in the reciprocal axes of the conventional cell.", "The remaining notes are on the crystal's structure and ground state.", "r²SCAN binds monovalent Cu in halides too weakly against divalent Cu and the metal, by 0.3 to 0.5 eV for each Cu atom in our tests against measurement. So it makes the real CuCl, CuBr and CuI unstable, and halides with less Cu too stable."], "values": {"band_gap_eV": 3.49, "gap_type": "indirect", "valence_top_at": "zone-boundary point k = (0, 0, 0.5)", "conduction_bottom_at": "Γ", "least_direct_gap_eV": 3.55, "least_direct_gap_at": "Γ", "band_gap_with_spin_orbit_eV": 3.48}, "structure": {"cell": {"a": 10.835, "b": 8.286, "c": 8.05, "beta": 109}, "sites": [["K", "4i", 0.1853, 0, 0.6289], ["Li", "4i", 0.4256, 0, 0.2313], ["Cu", "4g", 0, 0.154, 0], ["Br", "4i", 0.2079, 0, 0.0277], ["Br", "8j", 0.0579, 0.258, 0.298]], "relaxed_in": "r²SCAN+rVV10", "starting_structure": "a calculated one from the Alexandria database"}, "ground_state": {"method": "r²SCAN+rVV10", "program": "dft", "energy_above_hull_meV_per_atom": 96, "band_gap_eV": 2.21, "magnetic_order": "none"}, "notes_on_the_results": {"notes": ["The gap with spin–orbit coupling is HSE06's, less the 0.01 eV that the coupling takes from the gap in r²SCAN on this structure."]}, "run_times": {"this_property": ["HSE06 single point with band energies (12 atoms, 30 k-points, bands at 6 k-points): 22 s on 16 vCPUs (Intel Xeon).", "r²SCAN single point (12 atoms, 30 k-points): 12 s on 4 vCPUs (Intel Xeon).", "r²SCAN single point (12 atoms, 147 k-points): 7 s on 16 vCPUs (Intel Xeon).", "r²SCAN single point with band energies (12 atoms, 30 k-points, bands at 76 k-points): 11 s on 16 vCPUs (Intel Xeon).", "r²SCAN single point with band energies, 2 runs (12 atoms, 30 k-points): 15 s (bands at 15 k-points) and 20 s (bands at 31 k-points) on 4 vCPUs (Intel Xeon).", "r²SCAN+SOC single point with band energies (12 atoms, 30 k-points, with a search for the band edges over many further k-points): 16 s on 16 vCPUs (Intel Xeon).", "Together these used 18 vCPU-minutes.", "Of these, the runs added for a study of the band edges with spin–orbit coupling (methods run: r²SCAN, r²SCAN+SOC) used 12 vCPU-minutes.", "A calculation may also rest on runs that weren't added for it."]}}